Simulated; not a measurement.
{"series": "Guests making the same hops into vacancies of amorphous Ta₇₅Si₂₅, in which only the guest changes", "guest": "Au", "host": "amorphous Ta₇₅Si₂₅", "what": "One Au atom on a site of Ta, hopping into a vacancy of that site's element beside it. A real glass needn't diffuse by vacancies, which can close up, above all when it's warm.", "method": "Plane-wave PAW DFT in our DFT code, in neutral cells at the host's own lattice, with a Gaussian smearing of 0.1 eV and no vibrational terms. r²SCAN relaxed the atoms to about 0.025 eV/Å, and ran climbing-image elastic bands to 0.06, at the one k-point (¼, ¼, ¼) and without the program's default test that a top has only one unstable direction. Its energies are single points with a search for lower electronic states, on a shifted 2×2×2 mesh, with a smooth cutoff centred on 510 eV, and are extrapolated to no smearing. PBEsol and RPBE have the same structures, scaled to the host's volume in that functional, with no relaxation or search of their own, so a very low barrier can come out negative. They start from r²SCAN's state, or for a foreign guest from V to Ni afresh, with a moment on it.", "search": "The learned potential PET-MAD-S 1.6 tried 24 random vacancies, each with up to three of its nearest like atoms. 19 stayed open at both ends of a hop with a barrier, and each took its easiest such hop. r²SCAN ran 12 of them for the host's own atom, and these are among those that it confirmed. So they aren't a fair sample of all its sites, and probably favour that atom over a guest. A guest starts from that atom's band. The potential also relaxed three bowed paths for it, and r²SCAN ran the lowest that went another way, if that was about as low. Other neighbours' hops, and the vacancy's way back round the guest, weren't tried.", "definitions": "The substitution energy is that of exchanging a host atom for the guest, with both elements as reservoirs. It and the binding count from any lower state to which the host relaxed once its atom was put back (host_settled_by_eV). A vacancy's formation energy is against its own element too. The binding is positive where the guest makes the vacancy cheaper to form. The barrier is the path's top over its start. The activation over the host's own atom is the guest's barrier, less that atom's on the same hop and less the binding. An element's reference is its crystal, relaxed in each functional: face-centred cubic Au; body-centred cubic Ta. A rate is (kT/h) exp(−barrier/kT), with that prefactor assumed, for a guest that is already at the start. It ignores the hop back, and so is no rate of diffusion. Neighbours lie within 0.45 Å of the sum of the two covalent radii. Charges and volumes are Bader's, and are null where the program warned of unstable basins at or beside the guest, and for Be, whose charges proved erratic. Moments are Hirshfeld's, and in a host that is otherwise no magnet a small one on the cell alone may be an artefact. atoms_near lists those within 3.6 Å of the guest, by their x, y and z from it in Å. band is at the one k-point, and gives each image's distance of the guest from its start in Å, and its energy in eV. Of the other bands, an unfinished one was usually stopped as too high, so its top is no saddle, and one to no well ends under 0.05 eV below its top. band's_warnings are the program's own codes. estimated_change_at_a_relaxed_volume_eV comes from the pressures and the bulk modulus, and isn't included in any value.", "lab_check": "This sort of host hasn't been checked. In metallic glasses, changes between guests in the main method's mean activation over the host's own atom missed those in measured activation energies of diffusion by 105% of their size.", "known_errors": "Sites differ, and one guest's barriers in one host scatter by a median 60% of their mean. A missed path leaves a barrier too high. Twice as many bowed paths from another seed moved 48 barriers by a mean of 0.000 eV (0.0% of their mean size). Going from the one k-point to the mesh moved 1309 barriers of voids and vacancies by a mean of 0.05 eV (5% of their mean size), and a 3×3×3 mesh then moved 16 voids' barriers by a mean of 0.02 eV (1% of their mean size). VASP's r²SCAN, on the same structures, differed from 23 barriers by a mean of 0.005 eV (0.5% of their mean size). The test of a top's order left 13 voids' barriers unchanged, 12 of them in metallic glasses. Three more, in trial cells of nitrides, gave no comparison, as the repeat found a lower start. No larger cell was tried.", "the_host": {"cells": "3 periodic cells with no surface, chosen from four or five for a low energy and no strong Bragg peak, though so small a cell can be partly ordered or demixed. Learned potentials quenched them from the melt (NEP89, under 1 GPa, at about 4 and 60 K/ps). The learned PET-MAD-S 1.6 annealed each briefly and kept whichever of 770 or more local disturbances, swaps of unlike atoms among them, lowered it, and r²SCAN relaxed it to about zero stress. Such a glass can still settle further, and a deposited film can be more porous, less pure or crystalline.", "atoms_in_a_cell": {"Si": 25, "Ta": 75}, "in_r²SCAN_without_spin": {"density_g_cm3": 13.92, "one_cell's_rough_bulk_modulus_GPa": 210, "states_at_the_Fermi_level_per_eV_and_atom": 0.59, "mean_Bader_charges_e": {"Si": -1.31, "Ta": 0.44}}}, "over_the_hops": {"on_Ta_sites": {"substitution_energy_eV": {"count": 4, "mean": {"r²SCAN": 0.47, "PBEsol": 0.26, "RPBE": 0.44}, "r²SCAN's_range": [-0.13, 1.03], "r²SCAN's_standard_error": 0.3, "methods'_agreement_beyond_0.05_eV": {"on_each_member's_sign": {"agree": 3, "disagree": 1}, "on_each_pair's_order": {"agree": 5, "disagree": 0, "too_close_to_tell": 1}}}, "binding_to_the_vacancy_eV": {"count": 4, "mean": {"r²SCAN": 0.37, "PBEsol": 0.32, "RPBE": 0.36}, "r²SCAN's_range": [0.07, 0.7], "r²SCAN's_standard_error": 0.15, "methods'_agreement_beyond_0.05_eV": {"on_each_member's_sign": {"agree": 3, "disagree": 0, "too_close_to_tell": 1}, "on_each_pair's_order": {"agree": 5, "disagree": 0, "too_close_to_tell": 1}}}, "barrier_eV": {"count": 4, "mean": {"r²SCAN": 0.55, "PBEsol": 0.51, "RPBE": 0.47}, "r²SCAN's_range": [0.22, 0.76], "r²SCAN's_standard_error": 0.12, "methods'_agreement_beyond_0.05_eV": {"on_each_member's_sign": {"agree": 4, "disagree": 0}, "on_each_pair's_order": {"agree": 5, "disagree": 0, "too_close_to_tell": 1}}}, "activation_over_the_host's_own_atom_eV": {"count": 4, "mean": {"r²SCAN": -0.3, "PBEsol": -0.21, "RPBE": -0.35}, "r²SCAN's_range": [-0.76, 0.43], "r²SCAN's_standard_error": 0.27, "methods'_agreement_beyond_0.05_eV": {"on_each_member's_sign": {"agree": 4, "disagree": 0}, "on_each_pair's_order": {"agree": 5, "disagree": 0, "too_close_to_tell": 1}}}}}, "hops": [{"hop": 1, "cell": 1, "between_sites_of": "Ta", "barrier_eV": {"r²SCAN": 0.65, "PBEsol": 0.57, "RPBE": 0.57}, "end_over_start_eV": {"r²SCAN": 0.35, "PBEsol": 0.22, "RPBE": 0.29}, "substitution_energy_eV": {"r²SCAN": -0.13, "PBEsol": -0.27, "RPBE": -0.06}, "binding_to_the_vacancy_eV": {"r²SCAN": 0.14, "PBEsol": 0.07, "RPBE": 0.19}, "activation_over_the_host's_own_atom_eV": {"r²SCAN": 0.43, "PBEsol": 0.48, "RPBE": 0.3}, "barrier_of_the_host's_own_atom_eV": {"r²SCAN": 0.08, "PBEsol": 0.02, "RPBE": 0.08}, "vacancy's_formation_energy_with_no_guest_eV": {"r²SCAN": 2.82, "PBEsol": 2.83, "RPBE": 2.61}, "log10_of_the_hop's_rate_per_s": {"100 °C": {"r²SCAN": 4.0, "PBEsol": 5.1, "RPBE": 5.3, "spread": 1.3}, "400 °C": {"r²SCAN": 8.2, "PBEsol": 8.8, "RPBE": 8.9, "spread": 0.7}}, "in_r²SCAN": {"with_no_vacancy": {"distance_from_the_site_Å": 0.2, "neighbours": {"Si": {"count": 2, "shortest_Å": 2.59, "mean_Å": 2.61}, "Ta": {"count": 10, "shortest_Å": 2.71, "mean_Å": 2.97}}, "charge_e": -1.53, "volume_Å³": 21.3, "moment_μB": 0.0}, "at_the_start": {"neighbours": {"Si": {"count": 2, "shortest_Å": 2.54, "mean_Å": 2.62}, "Ta": {"count": 8, "shortest_Å": 2.73, "mean_Å": 2.94}}, "charge_e": -1.35, "volume_Å³": 22.9, "moment_μB": 0.0, "atoms_near": "Si -0.70 -1.74 -1.72; Si -1.73 2.05 0.15; Ta -2.02 0.12 1.83; Ta 1.35 0.25 -2.44; Ta 2.58 1.11 0.60; Ta -1.32 -2.43 0.83; Ta 0.27 1.92 2.18; Ta 0.58 2.62 -1.17; Ta -1.74 0.61 -2.60; Ta 0.65 -1.51 2.74; Ta -3.47 -0.40 -0.61"}, "at_the_top": {"neighbours": {"Si": {"count": 2, "shortest_Å": 2.63, "mean_Å": 2.67}, "Ta": {"count": 7, "shortest_Å": 2.79, "mean_Å": 3.06}}, "charge_e": -0.98, "volume_Å³": 23.4, "moment_μB": 0.0, "atoms_near": "Si -1.54 -0.76 -1.99; Si 2.38 -0.14 -1.28; Ta -0.22 -0.64 2.71; Ta -2.38 -1.49 0.46; Ta 1.78 2.17 0.50; Ta 0.45 1.25 -2.59; Ta -2.64 0.94 1.59; Ta 3.11 -0.28 1.24; Ta -0.58 2.81 1.95; Si 1.74 -2.26 2.01"}, "moving_most_across_the_top": "the guest", "at_the_end": {"neighbours": {"Si": {"count": 2, "shortest_Å": 2.55, "mean_Å": 2.61}, "Ta": {"count": 8, "shortest_Å": 2.83, "mean_Å": 3.03}}, "charge_e": -1.05, "volume_Å³": 22.5, "moment_μB": 0.0}, "jump_Å": 2.22, "neighbours_left_behind": 5, "other_atoms_that_moved_over_1_Å": [], "band": [[0.0, 0.0], [0.3, 0.13], [0.8, 0.46], [1.3, 0.61], [1.9, 0.44], [2.1, 0.31], [2.2, 0.25]], "moved_with_spin": false, "rise_in_the_cell's_pressure_from_start_to_top_GPa": -0.19, "estimated_change_at_a_relaxed_volume_eV": {"barrier": -0.01}}}, {"hop": 2, "cell": 1, "between_sites_of": "Ta", "barrier_eV": {"r²SCAN": 0.55, "PBEsol": 0.54, "RPBE": 0.49}, "end_over_start_eV": {"r²SCAN": -0.41, "PBEsol": -0.55, "RPBE": -0.38}, "substitution_energy_eV": {"r²SCAN": 1.03, "PBEsol": 0.74, "RPBE": 0.9}, "binding_to_the_vacancy_eV": {"r²SCAN": 0.7, "PBEsol": 0.63, "RPBE": 0.63}, "activation_over_the_host's_own_atom_eV": {"r²SCAN": -0.76, "PBEsol": -0.6, "RPBE": -0.69}, "barrier_of_the_host's_own_atom_eV": {"r²SCAN": 0.61, "PBEsol": 0.51, "RPBE": 0.55}, "vacancy's_formation_energy_with_no_guest_eV": {"r²SCAN": 3.33, "PBEsol": 3.31, "RPBE": 3.03}, "log10_of_the_hop's_rate_per_s": {"100 °C": {"r²SCAN": 5.4, "PBEsol": 5.6, "RPBE": 6.3, "spread": 0.9}, "400 °C": {"r²SCAN": 9.0, "PBEsol": 9.1, "RPBE": 9.5, "spread": 0.5}}, "in_r²SCAN": {"with_no_vacancy": {"distance_from_the_site_Å": 0.2, "neighbours": {"Si": {"count": 3, "shortest_Å": 2.4, "mean_Å": 2.54}, "Ta": {"count": 10, "shortest_Å": 2.82, "mean_Å": 3.12}}, "charge_e": -1.33, "volume_Å³": 21.5, "moment_μB": 0.0}, "at_the_start": {"neighbours": {"Si": {"count": 3, "shortest_Å": 2.46, "mean_Å": 2.52}, "Ta": {"count": 9, "shortest_Å": 2.78, "mean_Å": 3.17}}, "charge_e": -1.24, "volume_Å³": 23.0, "moment_μB": 0.0, "atoms_near": "Si 1.81 0.08 1.65; Si -1.99 1.16 0.97; Si -1.47 -0.91 -1.95; Ta 0.46 -2.55 -1.00; Ta 2.28 1.57 -0.71; Ta -0.36 2.92 -0.83; Ta -2.86 -1.29 0.24; Ta -0.08 2.12 2.34; Ta 3.02 -0.97 -0.95; Ta -1.68 -0.77 2.81; Ta -2.74 1.33 -1.45; Ta 0.85 -2.31 2.41"}, "at_the_top": {"neighbours": {"Si": {"count": 2, "shortest_Å": 2.42, "mean_Å": 2.64}, "Ta": {"count": 5, "shortest_Å": 2.65, "mean_Å": 2.9}}, "charge_e": -1.05, "volume_Å³": 22.9, "moment_μB": 0.0, "atoms_near": "Si -1.78 -1.30 -1.00; Ta 2.17 1.47 0.44; Ta 0.46 -2.75 0.28; Ta -0.58 2.79 0.06; Si -2.02 0.80 1.85; Si 1.53 -0.28 2.48; Ta 2.87 -1.09 -0.02; Ta -2.89 1.03 -0.52; Si -1.39 1.91 -2.35"}, "moving_most_across_the_top": "the guest", "at_the_end": {"neighbours": {"Si": {"count": 2, "shortest_Å": 2.48, "mean_Å": 2.66}, "Ta": {"count": 9, "shortest_Å": 2.77, "mean_Å": 3.06}}, "charge_e": -1.08, "volume_Å³": 22.1, "moment_μB": 0.0}, "jump_Å": 2.24, "neighbours_left_behind": 6, "other_atoms_that_moved_over_1_Å": [], "band": [[0.0, 0.0], [0.1, 0.02], [0.6, 0.36], [1.0, 0.59], [1.5, 0.29], [1.9, -0.2], [2.3, -0.41], [2.2, -0.43]], "moved_with_spin": false, "rise_in_the_cell's_pressure_from_start_to_top_GPa": 0.1, "estimated_change_at_a_relaxed_volume_eV": {"barrier": 0.0}}}, {"hop": 3, "cell": 2, "between_sites_of": "Ta", "barrier_eV": {"r²SCAN": 0.76, "PBEsol": 0.71, "RPBE": 0.64}, "end_over_start_eV": {"r²SCAN": -0.89, "PBEsol": -1.0, "RPBE": -0.93}, "substitution_energy_eV": {"r²SCAN": 0.03, "PBEsol": -0.11, "RPBE": 0.08}, "binding_to_the_vacancy_eV": {"r²SCAN": 0.56, "PBEsol": 0.51, "RPBE": 0.56}, "activation_over_the_host's_own_atom_eV": {"r²SCAN": -0.21, "PBEsol": -0.13, "RPBE": -0.33}, "barrier_of_the_host's_own_atom_eV": {"r²SCAN": 0.41, "PBEsol": 0.32, "RPBE": 0.41}, "vacancy's_formation_energy_with_no_guest_eV": {"r²SCAN": 3.22, "PBEsol": 3.25, "RPBE": 3.02}, "log10_of_the_hop's_rate_per_s": {"100 °C": {"r²SCAN": 2.6, "PBEsol": 3.3, "RPBE": 4.2, "spread": 1.6}, "400 °C": {"r²SCAN": 7.4, "PBEsol": 7.9, "RPBE": 8.3, "spread": 0.9}}, "in_r²SCAN": {"with_no_vacancy": {"distance_from_the_site_Å": 0.3, "neighbours": {"Si": {"count": 1, "shortest_Å": 2.38, "mean_Å": 2.38}, "Ta": {"count": 9, "shortest_Å": 2.62, "mean_Å": 2.86}}, "charge_e": -1.7, "volume_Å³": 21.4, "moment_μB": 0.0}, "at_the_start": {"neighbours": {"Si": {"count": 1, "shortest_Å": 2.43, "mean_Å": 2.43}, "Ta": {"count": 8, "shortest_Å": 2.61, "mean_Å": 2.86}}, "charge_e": -1.57, "volume_Å³": 23.3, "moment_μB": 0.0, "atoms_near": "Si -0.72 -0.88 -2.15; Ta 1.63 0.69 1.91; Ta -1.32 -0.49 2.36; Ta -1.22 1.90 -1.66; Ta -2.76 -0.56 -0.47; Ta 1.83 2.24 -0.39; Ta -1.10 -2.72 0.00; Ta 1.99 -2.17 0.15; Ta 1.76 -0.27 -2.46"}, "at_the_top": {"neighbours": {"Si": {"count": 1, "shortest_Å": 2.72, "mean_Å": 2.72}, "Ta": {"count": 6, "shortest_Å": 2.59, "mean_Å": 2.86}}, "charge_e": -1.13, "volume_Å³": 23.2, "moment_μB": 0.0, "atoms_near": "Ta 2.09 -0.31 1.49; Ta -0.86 1.26 -2.12; Si -0.26 -1.51 -2.25; Ta -0.82 -1.43 2.17; Ta -2.41 -1.30 -0.76; Ta 2.42 1.56 -0.67; Si 0.53 0.35 3.36; Si -3.04 -0.17 1.56; Ta -0.64 -3.39 -0.23; Ta 2.20 -0.94 -2.63; Ta 1.26 2.60 2.13"}, "moving_most_across_the_top": "the guest", "at_the_end": {"neighbours": {"Si": {"count": 1, "shortest_Å": 2.65, "mean_Å": 2.65}, "Ta": {"count": 9, "shortest_Å": 2.67, "mean_Å": 3.01}}, "charge_e": -1.21, "volume_Å³": 22.4, "moment_μB": 0.0}, "jump_Å": 2.39, "neighbours_left_behind": 4, "other_atoms_that_moved_over_1_Å": [], "band": [[0.0, 0.0], [0.3, 0.2], [0.9, 0.79], [1.4, 0.35], [1.7, -0.31], [2.1, -0.75], [2.4, -0.86]], "moved_with_spin": false, "rise_in_the_cell's_pressure_from_start_to_top_GPa": 0.05, "estimated_change_at_a_relaxed_volume_eV": {"barrier": 0.0}}}, {"hop": 4, "cell": 3, "between_sites_of": "Ta", "barrier_eV": {"r²SCAN": 0.22, "PBEsol": 0.23, "RPBE": 0.2}, "end_over_start_eV": {"r²SCAN": -0.29, "PBEsol": -0.25, "RPBE": -0.23}, "substitution_energy_eV": {"r²SCAN": 0.93, "PBEsol": 0.7, "RPBE": 0.85}, "binding_to_the_vacancy_eV": {"r²SCAN": 0.07, "PBEsol": 0.04, "RPBE": 0.08}, "activation_over_the_host's_own_atom_eV": {"r²SCAN": -0.68, "PBEsol": -0.57, "RPBE": -0.66}, "barrier_of_the_host's_own_atom_eV": {"r²SCAN": 0.83, "PBEsol": 0.76, "RPBE": 0.78}, "vacancy's_formation_energy_with_no_guest_eV": {"r²SCAN": 1.88, "PBEsol": 1.84, "RPBE": 1.73}, "log10_of_the_hop's_rate_per_s": {"100 °C": {"r²SCAN": 9.9, "PBEsol": 9.8, "RPBE": 10.2, "spread": 0.4}, "400 °C": {"r²SCAN": 11.5, "PBEsol": 11.4, "RPBE": 11.6, "spread": 0.2}}, "in_r²SCAN": {"with_no_vacancy": {"distance_from_the_site_Å": 0.1, "neighbours": {"Si": {"count": 4, "shortest_Å": 2.42, "mean_Å": 2.67}, "Ta": {"count": 9, "shortest_Å": 2.72, "mean_Å": 3.05}}, "charge_e": -1.29, "volume_Å³": 20.4, "moment_μB": 0.0}, "at_the_start": {"neighbours": {"Si": {"count": 3, "shortest_Å": 2.39, "mean_Å": 2.57}, "Ta": {"count": 7, "shortest_Å": 2.87, "mean_Å": 3.03}}, "charge_e": -1.17, "volume_Å³": 21.8, "moment_μB": 0.0, "atoms_near": "Si -0.19 -0.63 2.30; Si -0.30 -0.67 -2.40; Si 2.79 0.43 0.06; Ta -2.62 -0.49 1.05; Ta 1.12 2.63 0.47; Ta 2.09 -1.59 -1.44; Ta 1.75 1.26 -2.16; Ta -2.62 0.51 -1.50; Si -0.52 2.62 -1.52; Ta -1.77 2.38 0.89; Ta 1.94 -2.01 1.60; Ta 2.31 0.73 2.57"}, "at_the_top": {"neighbours": {"Si": {"count": 2, "shortest_Å": 2.38, "mean_Å": 2.39}, "Ta": {"count": 7, "shortest_Å": 2.75, "mean_Å": 3.09}}, "charge_e": -1.24, "volume_Å³": 22.7, "moment_μB": 0.0, "atoms_near": "Si 0.07 0.16 2.37; Si -0.08 -0.01 -2.40; Ta -2.47 0.22 1.19; Ta 2.34 -0.97 -1.38; Ta -2.44 1.14 -1.40; Ta 2.16 -1.34 1.71; Ta 0.48 -3.05 -0.23; Si 2.96 1.04 0.20; Ta 1.93 1.88 -2.01; Ta 1.27 3.15 0.62; Si -0.34 3.23 -1.37; Ta -1.59 3.02 1.02"}, "moving_most_across_the_top": "the guest", "at_the_end": {"neighbours": {"Si": {"count": 2, "shortest_Å": 2.46, "mean_Å": 2.56}, "Ta": {"count": 9, "shortest_Å": 2.72, "mean_Å": 3.05}}, "charge_e": -1.17, "volume_Å³": 22.4, "moment_μB": 0.0}, "jump_Å": 1.8, "neighbours_left_behind": 4, "other_atoms_that_moved_over_1_Å": [], "band": [[0.0, 0.0], [0.1, 0.02], [0.4, 0.14], [0.7, 0.2], [1.1, 0.08], [1.4, -0.11], [1.6, -0.24], [1.8, -0.31]], "moved_with_spin": false, "rise_in_the_cell's_pressure_from_start_to_top_GPa": 0.08, "estimated_change_at_a_relaxed_volume_eV": {"barrier": 0.01}}}], "run_times": ["r²SCAN relaxations and elastic bands in our DFT code, for a hop into a vacancy, 3 runs (99 atoms): 36 to 43 s each on one H200.", "searches for lower electronic states, and single points in r²SCAN, PBEsol and RPBE, in our DFT code, 6 runs (99 to 100 atoms): 44 to 132 s each on one H200.", "a search for paths on the learned potential PET-MAD-S 1.6, 4 runs (99 atoms): 368 to 555 s each on 4 vCPUs (AMD EPYC, Intel Xeon).", "r²SCAN relaxations and elastic bands in our DFT code, for a hop into a vacancy, 5 runs (99 atoms): 33 to 42 s each on one H100.", "searches for lower electronic states, and single points in r²SCAN, PBEsol and RPBE, in our DFT code, 9 runs (99 to 100 atoms): 52 to 172 s each on one H100.", "r²SCAN relaxations in our DFT code, of a guest on the host's site, 4 runs (100 atoms): 220 to 618 s each on 8 vCPUs (AMD EPYC, Intel Xeon).", "r²SCAN relaxation of an element's crystal in our DFT code, 2 runs (1 atoms): 7 to 11 s each on 8 vCPUs (AMD EPYC).", "PBEsol relaxation of an element's crystal in our DFT code, 2 runs (1 atoms): 7 to 8 s each on 8 vCPUs (AMD EPYC).", "RPBE relaxation of an element's crystal in our DFT code, 2 runs (1 atoms): 7 to 9 s each on 8 vCPUs (AMD EPYC)."]}